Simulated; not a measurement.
{"formula": "CaTiPt2Zn", "space_group": "I-4m2", "property": "plasma frequency and Fermi velocity", "method": {"name": "r²SCAN", "program": "The DFT code and BoltzTraP2 26.3.1", "known_error": "In our tests on 28 metals, its plasma frequencies missed the measured ones by 13% in the median and were mostly too high, most of all in the magnets Fe and FeSn, at 1.7 and 2.6 times the measured."}, "notes": ["BoltzTraP2 interpolated the bands from 187 irreducible k-points. The sums over the Fermi surface are at 300 K, without spin–orbit coupling. The plasma frequency is Drude's, unscreened. All electrons are taken to have one mean free path λ, which isn't calculated. Correlations that make electrons heavier are left out."], "values": {"plasma_frequency_eV": 3.15, "rms_fermi_velocity_1e5_m_per_s": 2.98, "resistivity_times_mean_free_path_1e-16_ohm_m2": 16.5, "lowest_plasma_frequency_eV": 2.89, "highest_plasma_frequency_eV": 3.27, "resistivity_times_mean_free_path_along_best_axis_1e-16_ohm_m2": 15.7, "resistivity_times_mean_free_path_along_worst_axis_1e-16_ohm_m2": 18.6}, "structure": {"cell": {"a": 4.047, "c": 11.634}, "sites": [["Ca", "2a", 0, 0, 0], ["Ti", "2c", 0, 0.5, 0.25], ["Pt", "4e", 0, 0, 0.3862], ["Zn", "2d", 0, 0.5, 0.75]], "relaxed_in": "r²SCAN", "starting_structure": "a calculated one from the Alexandria database"}, "ground_state": {"method": "r²SCAN", "program": "dft", "energy_above_hull_meV_per_atom": 74, "magnetic_order": "none"}, "notes_on_the_results": {"notes": ["The plasma frequency is 3.27 eV in the ab plane and 2.89 along c, with a root mean square of 3.15. On their own k-mesh, these sums have 0.81 states per eV and atom at the Fermi level.", "The resistivity times λ is 15.7 × 10⁻¹⁶ Ω m² in the ab plane and 18.6 along c, with a harmonic mean of 16.5."]}, "run_times": {"this_property": ["r²SCAN single point with band energies, 3 runs (5 atoms, 512 k-points): from 11 s (bands at 87 k-points) to 45 s (bands at 320 k-points) on 4 vCPUs, summing to 88 s.", "BoltzTraP2, band interpolation and Boltzmann transport, 2 runs (5 atoms, 4 bands): 5 s (87 irreducible k-points) and 5 s (187 irreducible k-points) on 4 vCPUs (AMD EPYC).", "Together these used 6.5 vCPU-minutes."]}}